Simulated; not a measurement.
{"formula": "Au3Ge", "space_group": "Pmm2", "property": "relaxed structure and formation energy", "method": {"name": "r²SCAN", "program": "dft", "known_error": "On alloys and other crystals with few anions or none in our tests, it missed measured formation enthalpies by 0.05 eV per atom and volumes by 1.5% on average. Its competing phases and elements may have used any of our builds. Put on one zero, their energies agreed within 0.13 meV per atom in nine of ten, but about one magnetic run in fifty ended in another state."}, "notes": ["The values with spin–orbit coupling rest on a further run, with no atom moved. All the others leave it out.", "The hull is built from a list of measured and predicted phases of these elements, in the same method. Most of those were relaxed by a learned potential and then loosely by DFT, which in a few left the potential's cell as it was.", "In our tests the cohesive energies of 22 transition metals missed by 0.4 eV per atom on average, and a compound carries its elements' errors in proportion.", "The states at the Fermi level are averaged over about 0.1 eV.", "A label such as Au1 counts that element's sites, in the structure's order.", "The formation energy is relative to fcc Au and diamond Ge."], "values": {"formation_energy_eV_per_atom": 0.149, "energy_above_hull_meV_per_atom": 149, "cohesive_energy_eV_per_atom": 3.39, "band_gap_eV": 0.0, "states_at_fermi_level_per_eV_per_atom": 0.35, "unenhanced_sommerfeld_coefficient_mJ_per_K2_per_mol_of_atoms": 0.83, "density_g_per_cm3": 15.52, "volume_Å3_per_atom": 17.74, "magnetic_order": "none", "formation_energy_with_spin_orbit_eV_per_atom": 0.152, "band_gap_with_spin_orbit_eV": 0.0, "states_at_fermi_level_with_spin_orbit_per_eV_per_atom": 0.36, "dimensions_of_bonding": 3, "is_polar": true, "nearest_neighbours_Å": {"Au–Ge": 2.89, "Au–Au": 2.91}, "neighbours": {"Au1": "8 Au (4 at 2.91, 2 at 2.94 and 2 at 2.95 Å) and 4 Ge at 2.93 Å [anticuboctahedron]", "Au2": "8 Au (2 at 2.91, 4 at 2.94 and 2 at 2.95 Å) and 4 Ge (2 at 2.92 and 2 at 2.93 Å) [anticuboctahedron]", "Au3": "2 Ge at 2.89 Å and 10 Au (2 at 2.91, 6 at 2.94 and 2 at 2.95 Å) [anticuboctahedron]", "Ge": "10 Au (2 at 2.89, 2 at 2.92 and 6 at 2.93 Å) and 2 Ge at 2.95 Å [anticuboctahedron]"}, "lowest_mixture_of_other_formulas": [{"formula": "Au", "share_of_atoms": 0.75}, {"formula": "Ge", "share_of_atoms": 0.25}], "energy_above_that_mixture_meV_per_atom": 149}, "structure": {"cell": {"a": 2.946, "b": 4.765, "c": 5.055}, "sites": [["Au", "1a", 0, 0, 0], ["Au", "1b", 0, 0.5, 0.3289], ["Au", "1c", 0.5, 0, 0.5039], ["Ge", "1d", 0.5, 0.5, 0.8281]], "relaxed_in": "r²SCAN", "before_relaxation": {"source": "a calculated one from the Alexandria database", "space_group": "Pmm2", "cell": {"a": 2.974, "b": 4.884, "c": 5.057}, "sites": [["Au", "1a", 0, 0, 0], ["Au", "1b", 0, 0.5, 0.3297], ["Au", "1c", 0.5, 0, 0.5027], ["Ge", "1d", 0.5, 0.5, 0.8309]]}}, "notes_on_the_results": {"notes": ["DFT reaches this structure both by itself and after a learned potential has taken the relaxation's first steps. No distortion of lower symmetry was looked for, except any that an order of spins or orbitals brings, so the crystal may be unstable against one.", "Another structure of this formula, one built by analogy in space group Pmmn, lies 21 meV per atom below the crystal. That structure has a formation energy of 0.127 eV per atom and 17.8 Å³ per atom, and is listed with 8 atoms in its primitive cell. On its own mesh of k-points, that structure's gap is zero in r²SCAN.", "No lower state came from starting with parallel spins."]}, "run_times": {"relaxation_and_ground_state": ["The learned potential PET-MAD, first guess at the structure, which DFT may not use (4 atoms): 12 s on 4 vCPUs (AMD EPYC).", "r²SCAN single point, 5 runs (4 atoms): from 10 s (128 k-points, spin-polarised) to 16 s (450 k-points, spin-polarised, light settings) on 4 vCPUs (Intel Xeon), summing to 65 s.", "r²SCAN relaxation, 3 runs (4 atoms): from 21 s (192 k-points, 5 steps) to 55 s (504 k-points, 9 steps) on 4 vCPUs (Intel Xeon), summing to 98 s.", "r²SCAN relaxation (4 atoms, 2,880 k-points, 7 steps): 40 s on 16 vCPUs (Intel Xeon).", "r²SCAN single point with band energies (4 atoms, 600 k-points, bands at 498 k-points): 21 s on 4 vCPUs (Intel Xeon).", "r²SCAN single point with density of states (4 atoms, 2,000 k-points): 42 s on 4 vCPUs (Intel Xeon).", "r²SCAN+SOC single point with density of states (4 atoms, 2,000 k-points): 61 s on 16 vCPUs (Intel Xeon).", "Together these used 43 vCPU-minutes."]}}